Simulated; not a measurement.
{"formula": "C5H9N2O8Sm", "space_group": "C222_1", "property": "band gap under pressure", "method": {"name": "r²SCAN+rVV10, from cells of slightly less and more volume with the shape and atoms relaxed, at 0 K", "program": "our DFT code", "known_error": "In our tests of r²SCAN on nine mostly stiff crystals without moments, the gap's dE/d ln V was on average 1.0 eV from the measured one and its dE/dP 7 meV per GPa, though a soft crystal's error per GPa can be many times that; none of those tests used our PAW files with 4f in the core."}, "notes": ["With 4f held in the core, the band edges are those of the other electrons, and the real crystal may have a 4f level between them.", "The remaining notes are on the crystal's structure and ground state.", "Sm is calculated as trivalent, with its 4f electrons held in the core, so their moment and levels are left out. Its PAW file is pslibrary's, regenerated with an added f projector that was set by agreement with VASP.", "Sm's empty 4f level may really lie below the conduction band, and narrow the gap.", "The gap in r²SCAN+rVV10 is usually too narrow, unless a real 4f level lies inside it."], "caution": "Some of these results are doubtful; see the notes after them.", "structure": {"cell": {"a": 6.688, "b": 18.752, "c": 8.468}, "sites": [["N", "8c", 0.1383, 0.0606, 0.1672], ["H", "4a", 0.7391, 0, 0], ["H", "4b", 0, 0.151, 0.25], ["H", "4b", 0, 0.8164, 0.25], ["H", "8c", 0.1562, 0.0066, 0.1725], ["H", "8c", 0.1783, 0.2121, 0.4595], ["H", "8c", 0.2341, 0.0907, 0.1014], ["Sm", "4b", 0, 0.3569, 0.25], ["C", "4a", 0.5739, 0, 0], ["C", "4b", 0, 0.0929, 0.25], ["C", "4b", 0, 0.8752, 0.25], ["C", "8c", 0.2236, 0.2578, 0.5339], ["O", "8c", 0.0157, 0.4496, 0.4337], ["O", "8c", 0.1631, 0.0935, 0.725], ["O", "8c", 0.1774, 0.319, 0.4867], ["O", "8c", 0.1823, 0.2548, 0.1589]], "relaxed_in": "r²SCAN+rVV10", "starting_structure": "a measured one from the Crystallography Open Database"}, "values": {"gap_slope_with_pressure_meV_per_GPa": -21.0, "gap_slope_with_log_volume_eV": 0.74, "least_direct_gap_slope_with_log_volume_eV": 0.27, "hydrostatic_bulk_modulus_GPa": 35.0}, "ground_state": {"method": "r²SCAN+rVV10", "program": "our DFT code", "energy_above_hull_meV_per_atom": 131, "band_gap_eV": 5.1, "magnetic_order_without_4f_moments": "none"}, "notes_on_the_results": {"notes": ["With 2% less and more volume (steps of 0.02 in ln V), and the shape and atoms relaxed, the pressure changes by +0.71 and −0.70 GPa, which is a bulk modulus of 35.0 GPa. Each 1% of volume changes a by 0.24%, b by −0.16% and c by 0.92%.", "The r²SCAN+rVV10 gap changes by −17 meV when squeezed and by +13 meV when stretched, so dE/d ln V is 0.74 eV and dE/dP is −21.0 meV per GPa.", "The least direct gap changes by −7 meV when squeezed and by +4 meV when stretched, so its dE/d ln V is 0.27 eV and its dE/dP is −7.6 meV per GPa.", "Its elastic constants didn't settle whether the structure is mechanically stable, and these results are for it with its symmetry kept.", "A slope of under 1 eV in the volume is within the method's error, so even its sign is unsure."]}, "run_times": {"this_property": ["Our DFT code, r²SCAN+rVV10 relaxation in a fixed cell, 8 runs (50 atoms, 72 k-points): from 23 s (2 steps) to 1.9 min (9 steps) on 16 vCPUs, summing to 7.4 min.", "Our DFT code, r²SCAN+rVV10 single point with band energies, 3 runs (50 atoms, 24 k-points, bands at 18 k-points): 11 to 35 s each on 16 vCPUs, summing to 60 s.", "Together these used 2.2 vCPU-hours."]}}